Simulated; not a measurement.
{"material": "ZrO2 with Al on 12.5% of the cation sites and compensating vacancies on 3.12% of the O sites, with the dopants filling adjacent cation planes in turn, normal to the polar phase's c axis, stress-free", "series": ["ZrO2 with 4 Al on cation sites and 2 anion vacancies, in a cell of 32 formula units, stress-free: the dopants' arrangement changes", "ZrO2 with 2n Al on cation sites and n anion vacancies, in a cell of 32 formula units, with the dopants filling adjacent cation planes in turn, normal to the polar phase's c axis, stress-free: the number n changes", "ZrO2 with 4 X on cation sites and 2 anion vacancies, in a cell of 32 formula units, with the dopants filling adjacent cation planes in turn, normal to the polar phase's c axis, stress-free: the element X changes"], "method": "Plane-wave PAW DFT in our DFT code, with static nuclei, in a neutral periodic cell of 32 formula units, Zr28Al4O62. Structures were searched with the learned potential PET-MAD, which also proposed the steps, and relaxed on r²SCAN+rVV10's forces at the k-point (¼, ¼, ¼). Values in r²SCAN, PBEsol and LDA are each relaxed again in that functional, on its own lattice, and HSE06's are single points on the r²SCAN+rVV10 structures. Energies, gaps and charges are taken on four k-points that include Γ, after a search for lower electronic states, which also tries spin in the main method, and in the others if the gap is narrow. A gap is between the last filled and the first empty level there, a defect's included. The smooth cutoff is centred at 570 eV, or 510 eV in HSE06. The cell's edges are free and its angles held, but for the monoclinic phase's own. The polar phase's long axis is a, its polar and spacer layers alternate along b, and its polar axis is c. Space groups are those of the pure oxides. Each phase was tested for a plateau by relaxing its atoms further, towards 0.001 eV/Å, and then its cell if they moved, and any fall of over 0.5 meV per formula unit was kept. Coordinations are Hoppe's effective ones, with their weighted bond lengths. PET-MAD tried each compensating vacancy or guest anion on each site in turn, separately in each stress-free phase. With several such vacancies that reaches only a few of their arrangements, so a phase's lowest one may lie several to tens of meV per formula unit under the one that is given. The search for the tetragonal phase leans against forms in which Hf and Zr lose their eighth bond, and of two searches for a sevenfold phase, one that keeps it whole is preferred to one that half collapses. Two cells' levels are lined up by the mean electrostatic potential at their O atoms. There is no vibrational, surface or interface energy.", "known_errors": ["The checks against measurements give mean differences, for r²SCAN+rVV10 unless another method is named. Our marks were set beforehand. A value's is in brackets, and changes between compositions or stresses have to be within 50% of their size, with 80% going the right way.", "The polar phase's lattice constants, against measured ones of HfO2 with Ce, Y or Zr and of ZrO2: 0.6% off on 16 values (mark 1%). This met our marks.", "The HSE06 gap, against a film of Hf0.5Zr0.5O2: 6% too high on 1 value (mark 10%). This met our marks.", "The tetragonal phase's energy over the monoclinic's at 0 K, against the heats of that change in hot HfO2 and ZrO2: 28% too high on 2 values (mark 30%); the change is 98% off. This missed our marks.", "Whether the dopants with which one lab found a high remanent polarisation (Y, La, Sr, Ba, Nd, Sm and Er) favour polar over monoclinic HfO2, at 6.25%, more than those with a low one (Al, Ga, In, Mg, Co and Ni): 42 of 42 pairs go the right way. This met our marks. The order within either group wasn't tested.", "Which way HfO2's phases move with more Y, Sr, Ba, Mg or Ce, against experiment: 5 of 6 go the right way. This met our marks. The wrong one is Mg's.", "Other dopants weren't checked, nor the effects of vacancies or strain.", "VASP's r²SCAN+rVV10 differs by 6% on 23 energies (of 36 meV per formula unit on average).", "In undoped crystals, on 33 energies (of 47 meV per formula unit on average), the differences from the RPA are 6% for r²SCAN+rVV10, 33% for r²SCAN, 13% for PBEsol, 35% for LDA and 50% for HSE06.", "A doped cell's stress-free phases are searched twice, the second time harder. So a lower form may remain.", "Another quasi-random arrangement of the dopants changed 84 energies between phases by 24% on average, and 28 meV per formula unit at most."], "doubts": ["Some of these results are doubtful; see the notes after them."], "energy_over_the_polar_phase_meV_per_formula_unit": {"monoclinic (P2₁/c)": {"r²SCAN+rVV10": -14.5, "r²SCAN": -28.7, "PBEsol": -28.5, "LDA": -12.4, "HSE06": -42.3, "methods_agree_on_the_sign": "yes"}, "antipolar orthorhombic (Pbca)": {"r²SCAN+rVV10": 22.6, "r²SCAN": 30.2, "PBEsol": 20.8, "LDA": 18.1, "HSE06": 35.8, "methods_agree_on_the_sign": "yes"}, "tetragonal (P4₂/nmc)": {"r²SCAN+rVV10": -18.7, "r²SCAN": -17.4, "PBEsol": -15.0, "LDA": -27.1, "HSE06": -12.8, "methods_agree_on_the_sign": "yes"}}, "lowest_of_these": {"r²SCAN+rVV10": "tetragonal", "r²SCAN": "monoclinic", "PBEsol": "monoclinic", "LDA": "tetragonal", "HSE06": "monoclinic"}, "changes": {"from": "ZrO2 with Al on 12.5% of the cation sites and compensating vacancies on 3.12% of the O sites, stress-free", "the polar phase's own energy, in meV per formula unit": {"r²SCAN+rVV10": -21.4, "r²SCAN": -21.2, "PBEsol": -19.5, "LDA": -21.8, "HSE06": -22.1, "methods_agree_on_the_sign": "yes"}, "the monoclinic (P2₁/c) phase's energy over the polar phase's, in meV per formula unit": {"r²SCAN+rVV10": -1.2, "r²SCAN": -5.0, "PBEsol": 1.8, "LDA": 5.4, "HSE06": -9.0, "methods_agree_on_the_sign": "no", "note": "In the other case a cell that this rests on has partly collapsed towards another phase or variant."}, "the antipolar orthorhombic (Pbca) phase's energy over the polar phase's, in meV per formula unit": {"r²SCAN+rVV10": -14.0, "r²SCAN": -13.3, "PBEsol": -12.9, "LDA": -11.2, "HSE06": -11.4, "methods_agree_on_the_sign": "yes", "note": "In the other case a cell that this rests on has partly collapsed towards another phase or variant."}, "the tetragonal (P4₂/nmc) phase's energy over the polar phase's, in meV per formula unit": {"r²SCAN+rVV10": 17.9, "r²SCAN": 14.4, "PBEsol": 16.6, "LDA": 13.6, "HSE06": 16.6, "methods_agree_on_the_sign": "yes", "note": "In the other case the tetragonal cell has lost many of its eighth bonds, and a cell that this rests on has partly collapsed towards another phase or variant."}, "the polar phase's gap, in eV": {"r²SCAN+rVV10": -0.11, "r²SCAN": -0.14, "PBEsol": -0.07, "LDA": -0.04, "HSE06": -0.07, "methods_agree_on_the_sign": "yes", "note": "In the other case a cell that this rests on has partly collapsed towards another phase or variant."}, "the polar phase's last filled and first empty levels, in eV": {"HSE06": [0.0, -0.07]}}, "phases": {"polar orthorhombic (Pca2₁)": {"search": "PET-MAD relaxed 371 starts, of which 124 kept this phase, and r²SCAN+rVV10 refined 3.", "r²SCAN+rVV10": {"a_b_c_A": [5.251, 5.036, 5.047], "volume_per_cation_site_A3": 33.36, "by_element": {"Al": {"coordination": 4.5, "bond_A": 1.844, "bader_charge_e": 2.58}, "Zr": {"coordination": 6.4, "bond_A": 2.134, "bader_charge_e": 2.69}, "O": {"coordination": 3.1, "bond_A": 2.085, "bader_charge_e": -1.38}}, "mean_anion_shifts_from_fluorite_A": {"tetragonal_along_a": 0.362, "polar_along_c": 0.2, "antipolar_along_c": 0.222}, "rms_shift_from_the_pure_phase_A": 0.23}, "r²SCAN": {"a_b_c_A": [5.275, 5.045, 5.059]}, "PBEsol": {"a_b_c_A": [5.235, 5.026, 5.038]}, "LDA": {"a_b_c_A": [5.181, 4.993, 4.998]}, "gap_eV": {"r²SCAN+rVV10": 4.13, "r²SCAN": 4.14, "PBEsol": 3.69, "LDA": 3.71, "HSE06": 5.3}, "lowest_sites_found": [{"what": "anion vacancy", "bonded_sites": ["Al", "Al", "Zr"], "nearest_dopant_A": 2.0, "nearest_vacancy_A": 5.1}, {"what": "anion vacancy", "bonded_sites": ["Al", "Al", "Zr"], "nearest_dopant_A": 2.0, "nearest_vacancy_A": 5.1}]}, "monoclinic (P2₁/c)": {"search": "PET-MAD relaxed 171 starts, of which 169 kept this phase, and r²SCAN+rVV10 refined 12.", "r²SCAN+rVV10": {"a_b_c_A": [5.332, 5.141, 5.098], "angles_deg": [90.0, 90.0, 99.5], "volume_per_cation_site_A3": 34.45, "by_element": {"Al": {"coordination": 4.8, "bond_A": 1.868, "bader_charge_e": 2.59}, "Zr": {"coordination": 6.4, "bond_A": 2.125, "bader_charge_e": 2.68}, "O": {"coordination": 3.1, "bond_A": 2.084, "bader_charge_e": -1.38}}}, "r²SCAN": {"a_b_c_A": [5.349, 5.154, 5.111], "angles_deg": [90.0, 90.0, 99.7]}, "PBEsol": {"a_b_c_A": [5.315, 5.134, 5.104], "angles_deg": [90.0, 90.0, 100.0]}, "LDA": {"a_b_c_A": [5.267, 5.095, 5.065], "angles_deg": [90.0, 90.0, 99.9]}, "gap_eV": {"r²SCAN+rVV10": 4.32, "r²SCAN": 4.34, "PBEsol": 3.77, "LDA": 3.74, "HSE06": 5.44}, "last_filled_and_first_empty_levels'_shifts_from_the_polar_phase_eV": {"HSE06": [-0.12, 0.03]}, "lowest_sites_found": [{"what": "anion vacancy", "bonded_sites": ["Al", "Zr", "Zr"], "nearest_dopant_A": 2.1, "nearest_vacancy_A": 5.1}, {"what": "anion vacancy", "bonded_sites": ["Al", "Al", "Zr"], "nearest_dopant_A": 2.1, "nearest_vacancy_A": 5.1}]}, "antipolar orthorhombic (Pbca)": {"search": "PET-MAD relaxed 171 starts, of which 165 kept this phase, and r²SCAN+rVV10 refined 10.", "r²SCAN+rVV10": {"a_b_c_A": [5.207, 4.999, 5.033], "volume_per_cation_site_A3": 32.75, "by_element": {"Al": {"coordination": 5.2, "bond_A": 1.917, "bader_charge_e": 2.59}, "Zr": {"coordination": 6.7, "bond_A": 2.14, "bader_charge_e": 2.68}, "O": {"coordination": 3.3, "bond_A": 2.104, "bader_charge_e": -1.38}}}, "r²SCAN": {"a_b_c_A": [5.225, 5.016, 5.05]}, "PBEsol": {"a_b_c_A": [5.197, 4.991, 5.024]}, "LDA": {"a_b_c_A": [5.157, 4.955, 4.983]}, "gap_eV": {"r²SCAN+rVV10": 4.11, "r²SCAN": 4.12, "PBEsol": 3.61, "LDA": 3.61, "HSE06": 5.23}, "last_filled_and_first_empty_levels'_shifts_from_the_polar_phase_eV": {"HSE06": [0.01, -0.06]}, "lowest_sites_found": [{"what": "anion vacancy", "bonded_sites": ["Al", "Al", "Zr"], "nearest_dopant_A": 2.0, "nearest_vacancy_A": 3.1}, {"what": "anion vacancy", "bonded_sites": ["Al", "Al", "Zr", "Zr"], "nearest_dopant_A": 2.2, "nearest_vacancy_A": 3.1}]}, "tetragonal (P4₂/nmc)": {"search": "PET-MAD relaxed 171 starts, of which 171 kept this phase, and r²SCAN+rVV10 refined 13.", "r²SCAN+rVV10": {"a_b_c_A": [5.183, 5.064, 5.035], "volume_per_cation_site_A3": 33.04, "by_element": {"Al": {"coordination": 4.1, "bond_A": 1.808, "bader_charge_e": 2.58}, "Zr": {"coordination": 6.6, "bond_A": 2.147, "bader_charge_e": 2.69}, "O": {"coordination": 3.0, "bond_A": 2.082, "bader_charge_e": -1.38}}, "rms_shift_from_the_pure_phase_A": 0.23, "share_of_Hf_and_Zr_with_eight_bonds_of_those_that_vacancies_allow": 1}, "r²SCAN": {"a_b_c_A": [5.236, 5.087, 5.056]}, "PBEsol": {"a_b_c_A": [5.187, 5.066, 5.031]}, "LDA": {"a_b_c_A": [5.092, 5.021, 4.988]}, "gap_eV": {"r²SCAN+rVV10": 4.43, "r²SCAN": 4.46, "PBEsol": 3.94, "LDA": 3.9, "HSE06": 5.6}, "last_filled_and_first_empty_levels'_shifts_from_the_polar_phase_eV": {"HSE06": [-0.1, 0.2]}, "lowest_sites_found": [{"what": "anion vacancy", "bonded_sites": ["Al", "Al", "Zr", "Zr"], "nearest_dopant_A": 2.1, "nearest_vacancy_A": 3.6}, {"what": "anion vacancy", "bonded_sites": ["Al", "Al", "Zr", "Zr"], "nearest_dopant_A": 2.1, "nearest_vacancy_A": 3.6}]}, "non-polar orthorhombic (Pbcn)": {"search": "PET-MAD relaxed 387 starts, of which 0 kept this phase, and r²SCAN+rVV10 refined 2.", "not_found": "In r²SCAN+rVV10 it relaxed to a structure nearer to the polar phase. It ended 0.23 Å rms from the pure polar phase, with 0 atoms over 0.7 Å from its sites, and 25% of the way to the tetragonal phase. That end lies at +0.0 meV per formula unit from the polar phase."}}, "r²SCAN+rVV10_structure_of_the_polar_phase": {"cell_A": [[10.503, 0.0, 0.0], [0.0, 10.071, 0.0], [0.0, 0.0, 10.093]], "fractional_positions": {"Al": "0.0600 0.0283 0.0334; 0.4926 0.5006 0.0060; 0.8057 0.2220 0.0219; 0.7484 0.7482 0.0118", "Zr": "0.0106 0.0086 0.4978; 0.9947 0.2427 0.2502; 0.9689 0.2387 0.7529; 0.0022 0.5091 0.9985; 0.0100 0.5066 0.4963; 0.9846 0.7449 0.2447; 0.9800 0.7406 0.7404; 0.2493 0.9995 0.2610; 0.2242 0.0084 0.7528; 0.2654 0.2535 0.0019; 0.2624 0.2409 0.4990; 0.2355 0.5120 0.2463; 0.2257 0.5070 0.7469; 0.2551 0.7452 0.9940; 0.2678 0.7413 0.4998; 0.5154 0.0056 0.9999; 0.5148 0.0081 0.4924; 0.4973 0.2553 0.2449; 0.4769 0.2421 0.7470; 0.5159 0.5060 0.5005; 0.4900 0.7374 0.2387; 0.4849 0.7346 0.7593; 0.7444 0.0033 0.2338; 0.7245 0.0083 0.7493; 0.7610 0.2395 0.4894; 0.7357 0.5071 0.2364; 0.7370 0.5095 0.7543; 0.7589 0.7449 0.4985", "O": "0.1603 0.1370 0.1342; 0.1169 0.1416 0.3799; 0.1289 0.1454 0.6317; 0.0914 0.1465 0.8924; 0.0748 0.4011 0.1617; 0.1765 0.4068 0.4210; 0.0577 0.4074 0.6761; 0.1669 0.4069 0.9196; 0.1331 0.6440 0.1226; 0.1137 0.6437 0.3727; 0.1294 0.6444 0.6225; 0.0951 0.6435 0.8747; 0.0742 0.9118 0.1790; 0.1799 0.9077 0.4323; 0.0608 0.9084 0.6754; 0.1475 0.9065 0.9295; 0.4063 0.1171 0.1267; 0.3684 0.1131 0.3758; 0.3793 0.1040 0.6248; 0.3443 0.1134 0.8791; 0.3243 0.3478 0.1781; 0.4299 0.3445 0.4238; 0.3137 0.3457 0.6714; 0.4306 0.3548 0.9236; 0.3886 0.6025 0.1107; 0.3661 0.6076 0.3690; 0.3867 0.6084 0.6219; 0.3418 0.6180 0.8665; 0.3232 0.8414 0.1665; 0.4236 0.8484 0.4112; 0.3122 0.8410 0.6800; 0.4211 0.8468 0.9218; 0.6672 0.1381 0.0990; 0.6177 0.1388 0.3598; 0.6305 0.1411 0.6139; 0.5869 0.1205 0.8569; 0.5748 0.4132 0.1424; 0.6717 0.3981 0.4034; 0.5736 0.4017 0.6735; 0.6443 0.6583 0.1216; 0.6122 0.6404 0.3748; 0.6385 0.6405 0.6321; 0.5902 0.5798 0.8810; 0.5738 0.9102 0.1744; 0.6814 0.9054 0.4137; 0.5641 0.8962 0.6617; 0.6769 0.8786 0.9146; 0.9186 0.1098 0.1054; 0.8672 0.1053 0.3646; 0.8797 0.1075 0.6206; 0.8320 0.1300 0.8683; 0.8242 0.3342 0.1680; 0.9284 0.3425 0.4185; 0.8116 0.3476 0.6610; 0.8754 0.3727 0.9143; 0.8881 0.5990 0.1327; 0.8597 0.6076 0.3779; 0.8818 0.6041 0.6306; 0.8445 0.6579 0.8866; 0.8299 0.8452 0.1399; 0.9272 0.8438 0.4181; 0.8199 0.8470 0.6716"}}, "notes_on_the_results": {"doubts": ["The cell that is listed as the polar phase is strongly distorted, and lies 25% of the way to the tetragonal phase. The other energies count from it.", "The cell that is listed as the monoclinic phase is strongly distorted, and lies 27% of the way to the tetragonal phase.", "Of the Hf and Zr that could have eight bonds in the tetragonal cell, fewer keep them in r²SCAN (62%) than in r²SCAN+rVV10 (100%). So that cell has distorted there, and part of the difference between the functionals is one of structure."]}, "run_times": ["one phase's search with PET-MAD, and its r²SCAN+rVV10 relaxations in our DFT code, 10 runs (94 atoms): 545 to 4,437 s each on 8 vCPUs (AMD EPYC, AMD EPYC 9755, Intel Xeon).", "tighter r²SCAN+rVV10 relaxations of the phases in our DFT code, 4 runs (94 atoms): 43 to 122 s each on 8 vCPUs (AMD EPYC 9755, Intel Xeon 6975P-C).", "r²SCAN+rVV10 single points in our DFT code, with a search for lower electronic states and Bader charges (94 atoms): 1,256 s on 8 vCPUs (AMD EPYC 9755).", "the phases, bands and saddle relaxed again in r²SCAN, in our DFT code, with steps from PET-MAD (94 atoms): 695 s on 8 vCPUs (AMD EPYC 9755).", "tighter r²SCAN relaxations of the phases in our DFT code (94 atoms): 227 s on 8 vCPUs (AMD EPYC 9755).", "r²SCAN single points in our DFT code, with a search for lower electronic states (94 atoms): 402 s on 8 vCPUs (AMD EPYC 9755).", "the phases, bands and saddle relaxed again in PBEsol, in our DFT code, with steps from PET-MAD (94 atoms): 448 s on 8 vCPUs (AMD EPYC 9755).", "tighter PBEsol relaxations of the phases in our DFT code (94 atoms): 261 s on 8 vCPUs (Intel Xeon 6975P-C).", "PBEsol single points in our DFT code, with a search for lower electronic states (94 atoms): 132 s on 8 vCPUs (AMD EPYC 9755).", "the phases, bands and saddle relaxed again in LDA, in our DFT code, with steps from PET-MAD (94 atoms): 748 s on 8 vCPUs (AMD EPYC 9755).", "tighter LDA relaxations of the phases in our DFT code (94 atoms): 163 s on 8 vCPUs (AMD EPYC 9755).", "LDA single points in our DFT code, with a search for lower electronic states (94 atoms): 70 s on 8 vCPUs (AMD EPYC 9755).", "HSE06 single points in our DFT code, with a search for lower electronic states (94 atoms): 44 s on one H100."]}